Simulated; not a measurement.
{"formula": "HgZnTe2", "space_group": "P-4m2", "property": "point defect", "of": {"defect": "interstitial Hg"}, "method": {"name": "r²SCAN+rVV10 supercell at one k-point, searched from several starting structures in PBEsol, corrected for its size, and set against HSE06's band edges", "program": "VASP 6.6.1, with our DFT code for the band edges and the permittivity, and pydefect 0.10.1 for the correction"}, "notes": ["Each charge's spin was chosen at a k-point that splits degenerate levels, and in PBEsol unless another came close there, so a higher one may be the true one. Only its likeliest places were calculated, so a lower one may have been missed. Only the nearest neighbours are listed, so longer bonds may be left out.", "The remaining notes are on the crystal's structure and ground state.", "The ground state's two gaps alone don't show whether spin–orbit coupling has inverted the bands.", "Without spin–orbit coupling, a narrow gap in r²SCAN+rVV10 of a compound of Sb, Te, Hg or Tl can be too wide as well as too narrow.", "With spin–orbit coupling a gap in r²SCAN+rVV10 is usually too narrow, unless the bands are inverted, so it needn't be nearer the real one than the gap without."], "caution": "Some of these results are doubtful; see the notes after them.", "structure": {"cell": {"a": 4.439, "c": 6.341}, "sites": [["Hg", "1a", 0, 0, 0], ["Zn", "1c", 0.5, 0.5, 0.5], ["Te", "2g", 0, 0.5, 0.2717]], "relaxed_in": "r²SCAN+rVV10", "starting_structure": "a calculated one from the Materials Project"}, "values": {"host_band_gap_eV": 0.97, "stable_charges": [2, 0], "further_charges_may_be_stable": true, "transition_levels": [{"charges": "+2/0", "above_valence_band_eV": 0.72, "below_conduction_band_eV": 0.25}], "formation_energy_with_fermi_level_at_valence_band_top_eV": {"+2": 0.54, "+1": 1.4, "0": 1.97}, "formation_energy_with_fermi_level_in_mid_gap_eV": 1.51, "growth_for_these_energies": {"favours_the_defect": "most", "chemical_potentials_from_elements_at_0_K_eV": {"Hg": 0.0}, "in_equilibrium_with": ["the phases into which the crystal would decompose, in its place", "elemental Hg"]}, "opposite_growth": {"chemical_potentials_from_elements_at_0_K_eV": {"Hg": -0.32}, "in_equilibrium_with": ["the phases into which the crystal would decompose, in its place", "elemental Te", "solid HgTe from the Materials Project"], "adds_to_formation_energy_eV": 0.32}, "capture_of_a_carrier": {"charge_before": 0, "captures": "hole", "zero_phonon_line_eV": 0.57, "relaxation_energy_eV": 0.22, "mean_phonon_energy_meV": 17, "huang_rhys_factor": 13.4, "classical_barrier_to_nonradiative_capture_eV": 0.14, "emission_peak_if_radiative_eV": 0.35, "emission_width_at_300_K_eV": 0.26}}, "ground_state": {"method": "r²SCAN+rVV10", "program": "our DFT code", "energy_above_hull_meV_per_atom": 11, "magnetic_order": "none"}, "notes_on_the_results": {"notes": ["Charges from +2 to 0 were calculated, in a supercell of 48 atoms whose images lie 11.8 Å apart. There, at one mean-value k-point, away from Γ, VASP relaxed 21 defect structures with PBEsol, and then, with r²SCAN+rVV10, the best at each charge that the defect held. A relaxation stops, often at its first step in the second functional, once it is predicted to gain under 4 meV more in the first or 8 meV in the second, and that gain is counted. One that runs out of steps may have up to 50 meV left. The size correction (after Kumagai and Oba) uses a static permittivity of 14.2 to 17.1 by axis. Across a direct gap of only 0.54 eV that permittivity may be too large, and so the correction too small.", "Aligned by the mean electrostatic potential, HSE06's valence-band top lies 0.22 eV below r²SCAN+rVV10's, and its conduction-band bottom 0.24 eV above r²SCAN+rVV10's, whose gap is 0.51 eV with the supercell's settings. These values leave out spin–orbit coupling, which narrows the ground state's gap by 0.25 eV. Unless it is said below, a deep level stays put while those edges move, so its depth changes by that edge's shift.", "The level (+2/0) takes more than one electron at once (negative U), and there the charge +1 lies 0.15 eV higher.", "At a charge of +2, it has 4 Te at 2.77 to 2.91 Å and 1 Zn at 3.27 Å, and one Zn atom has moved 3.1 Å away from it. At a charge of 0, it has 2 Zn at 3.08 Å, 4 Te at 3.09 Å and 4 Hg at 3.12 to 3.15 Å.", "These energies put the crystal 11 meV per atom above its competing phases of other formulas, which is within the functional's error, so it is taken as level with them, which narrows the chemical potentials' range or fixes them.", "At a charge of 0 the defect can capture a hole from the valence-band top, which frees 0.57 eV. The atoms then move, by 3.9 amu^½ Å in mass-weighted distance, and give 0.22 eV to phonons, so the emission peaks at 0.35 eV. Of that relaxation, 0.06 eV is the correction for the cell's size, mostly for the ions' polarisation beyond it. The motion and its forces are only those within the cell. By the forces that set off that motion, the phonons' mean energy is 17 meV, and so the Huang–Rhys factor is 13. That makes the band 0.14 eV wide at half its height in the cold, and 0.26 eV at 300 K. The two states' parabolas cross 0.14 eV up, which is the classical barrier to capture without light. Any error in HSE06's gap passes into these energies. This capture is at the level (+1/0), 0.57 eV above the valence-band top and 0.40 eV below the conduction-band bottom. That isn't among the levels above, since the state at a charge of +1 misses being stable by 0.15 eV where it comes nearest. In that state, with one unpaired electron and 34% of the atoms' spin on one Hg, it has 4 Te at 2.98 Å, 4 Hg at 3.18 to 3.22 Å and 2 Zn at 3.18 Å. Stiff modes rule the phonons' mean energy, so the Huang–Rhys factor is a lower bound. In our tests in GaN, this method's emission peaks were 0.15 to 0.9 eV too low.", "No run was made at a negative charge, since the search stops where PBEsol shows no level of the defect's own for more electrons, so such a state isn't ruled out. At charges of +2 and 0, nine of the structures began with this Hg exchanged with a nearby Zn, or in a further void, between cations. Low-lying results were relaxed at neighbouring charges too. The promising ones were relaxed with r²SCAN+rVV10 too, and were to count only where they lay over 0.05 eV below the best other structure. In VASP's runs with r²SCAN+rVV10, those led to a lower structure than the rest of the search did, by 0.23 eV at +2. At +2 this Hg has taken the place of one Zn, and lies 0.15 Å from that site. So the defect is there really Hg on Zn's site, with an interstitial Zn 3.27 Å away. At +2 that Zn has 4 Te at 2.72 Å, 3 Zn at 3.20 to 3.24 Å and 1 Hg at 3.27 Å. No barrier between the forms was calculated, so a higher one may persist, with other levels. Not every stable charge has that form, and a level between two forms holds only in equilibrium, since the atoms have to change places. At +1 two structures with this Hg as an ordinary interstitial are about equally low, so which of them the defect takes is uncertain. At 0 two structures with this Hg as an ordinary interstitial are about equally low, so which of them the defect takes is uncertain. The distortions that might trap a carrier at +2 were sought only on the Hg and the atoms nearest it, which needn't include the displaced Zn. Once this Hg has the site of one Zn, and that atom lies about 4.9 Å away or more, the two are taken as separate defects, and aren't counted here. Those may together cost less.", "The remaining notes are on the crystal's structure and ground state.", "Another structure of this formula, one built by analogy in space group I-42d, lies 8 meV per atom below the crystal."], "on_the_method": {"known_error": "This sort of defect wasn't checked systematically, but donors' levels deeper than 0.1 eV were 0.4 eV from measured ones on average, and anion vacancies' 0.6 eV; formation energies were 0.5 eV off for Schottky and Frenkel pairs, nearly all in halides, and a like calculation of neutral oxygen vacancies was 0.8 eV off."}}, "run_times": {"this_property": ["Our DFT code, r²SCAN single point, 2 runs (4 atoms): 7 s (72 k-points) and 8 s (294 k-points) on 4 vCPUs (AMD EPYC).", "Our DFT code, r²SCAN single point with band energies, 2 runs (4 atoms, 245 k-points): 7 s (bands at 3 k-points) and 15 s (bands at 100 k-points) on 4 vCPUs (AMD EPYC).", "Our DFT code, HSE06 single point (4 atoms, 108 k-points): 26 s on 16 vCPUs (Intel Xeon).", "Our DFT code, r²SCAN single point with band energies (4 atoms, 245 k-points, bands at 4 k-points): 8 s on 4 vCPUs (Intel Xeon).", "Our DFT code, r²SCAN DFPT Γ-point phonons, permittivity and Born charges with their ground state (4 atoms, 294 k-points, further k-points of its own for the field's response): 88 s on 16 vCPUs (Intel Xeon).", "pydefect, finite-size charge corrections, 19 runs: 2 to 4 s each on 4 vCPUs, summing to 56 s.", "Its runs, timed or not, include those on the perfect crystal, and any on an element, but not those behind its hull of competing phases."]}}